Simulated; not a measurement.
{"formula": "TaNbAl2", "space_group": "P4/mmm", "property": "optical response and colour of a metal", "method": {"name": "r²SCAN", "program": "dft", "known_error": "In our tests on 21 metals, its reflectance near 633 nm missed the measured one by 4 percentage points in the median, but by 19 to 28 in copper, TiN and AuAl₂, and in an earlier test by 38 in VN."}, "notes": ["The spectrum is that of independent particles, without local fields or spin–orbit coupling. The free electrons' damping isn't calculated, but taken as 0.1 eV. The transitions between bands are smeared by 0.1 eV, and their lifetimes, which would smooth peaks and dips, are left out.", "A reflectance is a flat surface's at normal incidence, and the colour is that of its mirror reflection in daylight. They and ε are means over polarisations. The film is free-standing and has that mean ε, and the sunlight is AM1.5G. The sphere is far smaller than the wavelength, and a value for a range is a mean over photon energy. The dip is the lowest clear local minimum from 390 to 750 nm, and its place is only rough.", "The lowest plasmon is taken as the first energy at which ε₁ rises through zero with an ε₂ under 2, or under 5 if that zero is sharp. The strongest peak of energy loss can lie far higher. Over 8 eV ε₁ often grazes zero, so the plasmon can be many eV wide, and another zero could have counted. Its energy hasn't been tested against measurement."], "values": {"unscreened_plasma_energy_of_free_electrons_eV": 5.57, "least_unscreened_plasma_energy_over_polarisations_eV": 4.84, "polarisation_of_plasmon_and_onset": "along c", "lowest_plasmon_eV": 16.94, "interband_onset_eV": null, "reflectance_percent": {"450 nm": 47, "550 nm": 58, "633 nm": 60, "650 nm": 61}, "permittivity_at_633_nm": {"ε1": -6.7, "ε2": 19}, "dip_in_reflectance": {"wavelength_nm": 420, "reflectance_percent": 44}, "interband_ε2": {"0.5 eV": 95, "0.75 eV": 64, "1 eV": 41, "1.25 eV": 28, "1.5 eV": 22, "2 eV": 18, "3 eV": 13, "5 eV": 6.9}, "plasmonic_quality_−ε1/ε2_at_633_nm": 0.36, "colour_CIELAB": {"L*": 80, "a*": -1, "b*": 10, "C*": 10}, "sunlight_absorbed_by_an_opaque_piece_percent": 35, "daylight_through_a_10_nm_film_percent": 26, "width_of_hyperbolic_range_eV": 0.0, "absorption_of_a_small_sphere_in_water_um2_per_um3": {"400 to 700 nm": 18, "700 to 1350 nm": 4.5}, "mean_interband_ε2_from_800_to_2500_nm": 46}, "structure": {"cell": {"a": 3.992, "c": 4.173}, "sites": [["Ta", "1a", 0, 0, 0], ["Nb", "1c", 0.5, 0.5, 0], ["Al", "2e", 0, 0.5, 0.5]], "relaxed_in": "r²SCAN", "starting_structure": "a calculated one from the Alexandria database"}, "ground_state": {"method": "r²SCAN", "program": "dft", "energy_above_hull_meV_per_atom": 75, "magnetic_order": "none"}, "notes_on_the_results": {"notes": ["The free electrons' plasma energy is 5.57 eV (4.8 across c and 6.8 along c). The plasmon is given for light polarised along c, where the crystal conducts best. That polarisation's ε₁ first rises through zero at 2.82 eV, but with an ε₂ of 10 that is too damped to count as a plasmon. The lowest zero that is sharp, or has little loss, is the plasmon at 16.94 eV.", "Up to 8 eV, the mean ε₂ of the transitions between bands has local peaks of 17 at 3.5 eV and 11 at 6.3 eV. For light polarised along c, the ε₂ of the transitions between bands is already over 1 at 0.3 eV, the lowest energy that is looked at, so no onset is given. A clear window, in which it stays under 1 just above the plasmon, is looked for only where the plasmon lies under 5 eV.", "At 633 nm, depending on the polarisation, it reflects 61% across c and 59% along c, a contrast of 3 points by the unrounded values.", "Between 0.5 and 5 eV, a small sphere of it in water absorbs with its most prominent peak at 4.88 eV, where its cross-section for each volume is 74 μm² per μm³ and ε is −2.2 + 5.0i for the polarisation that absorbs most. The sphere's plasmon needs ε₁ near −3.5 and a small ε₂.", "From 5.70 eV to 6.34 eV, ε₁ is negative for one polarisation and positive for another, and that is the widest of several such stretches. But to count as hyperbolic it has to be larger in size than ε₂ in both, and no such range is 0.05 eV wide. Within that stretch it comes nearest at 6.22 eV, where ε is −2.4 + 11i across c and 2.7 + 11i along c."]}, "run_times": {"this_property": ["r²SCAN single point with independent-particle optics (4 atoms, 864 k-points, 49 bands, k·p interpolation between the k-points): 59 s on 4 vCPUs (Intel Xeon)."]}}